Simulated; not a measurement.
{"material": "amorphous Hf₀.₇B₀.₃O₁.₈₅ on monolayer WSe₂", "family": "amorphous insulators on monolayer channels", "design": {"channel": "WSe2", "host": "Hf", "guest": "B", "share": 0.3, "nitrogen": 0}, "what": "one periodic stack of amorphous Hf₀.₇B₀.₃O₁.₈₅ and monolayer WSe₂, with two interfaces", "formula": "Hf32W12B14H8O89Se24", "method": "A stack is periodic, with one perfect trigonal prismatic sheet of 12 formula units between the two faces of a film of the insulator. The film was melted and quenched alone by the learned potential PET-MAD, with every mass set to 25 u, and four hydrogens on each face, which extra anions balance (two H₂O in an oxide). Restraints kept it within 21 Å, the anions apart, and each hydrogen on an anion near its face. That potential, with D3's dispersion, laid the sheet on the film and set the stack's height. Then r²SCAN+rVV10 relaxed its atoms for up to about eight steps at Γ, and r²SCAN at one other k-point lined up the sheet and the film's middle by the potentials at their atoms. The insulator's edges are medians over 6 cells of the glass alone, which PET-MAD quenched and r²SCAN relaxed. They are from PBE0 with 1/ε∞ of exact exchange, in one snapshot of PET-MAD's zero-point and 300 K vibrations. The sheet is cut from the 2H crystal, as r²SCAN+rVV10 relaxes that. Its edges are the free sheet's in HSE06, each moved as spin–orbit coupling moves r²SCAN's. The code is our DFT code, but for the crystal, the spin–orbit shifts and the glass's ε∞, which are VASP's.", "check_against_measurements": {"summary": "This method failed its check, against 20 barriers for holes by photoemission on MoS₂ and WS₂ of one or more layers. A change of insulator was 1.31 eV off (root mean square), where 0.5 was allowed and predicting no change gives 1.28. The values were 1.0 eV off, and the worst, one each of TiO₂ and ZnO, 2.5 eV. Three changes of channel on silica were 0.95 eV off, against 0.57. Six conduction edges by internal photoemission were from 0.4 eV too low to 1.4 eV too high. These figures are from before hydrogen was tethered to the anions in the melt. The channel's gap, which the barrier for electrons subtracts, is unchecked, as are the density, the permittivity and the bonds.", "properties": {}}, "caveats": ["The barriers rest on the dipoles of the film's faces, which the potential and the assumed amount of hydrogen set, and the standard errors leave that out. The potential feels no long-range field, and nothing keeps a film unpolarised. So a stack's barriers are for the film's middle, between faces whose own can differ by 2 eV. An insulator that is grown on a sheet may meet it quite differently, and its screening of the sheet's gap isn't included.", "A stack has a gap if r²SCAN gives it over 0.3 eV at its one k-point. The others are averaged in, and the mean is unsound if they are the majority.", "By our own rule, a cell is partly crystallised if its cations' strongest Bragg peak is over half a perfect crystal's. Glassy ones have 0.15 to 0.4 of it, and some lie between.", "The hybrid's gaps of these glasses can miss those of real films by about 2 eV either way. Silica's is 9.9 eV against a measured 8.9 (Afanas'ev and Stesmans, 2000).", "The quick quench leaves defects in some films, such as molecules of water, or silicon with under four anions."], "this_stack": {"electron_barrier_ev": 1.661, "hole_barrier_ev": 3.387, "r2scan_gap_at_one_k_point_ev": 2.299}, "mean_of_all_stacks": {"electron_barrier_ev": 1.556, "hole_barrier_ev": 3.497, "percent_with_a_gap": 100.0}, "partly_crystallised": false, "strongest_bragg_peak_of_the_cations": 0.175, "closest_pair_across_without_hydrogen": {"atoms": "Se–O", "angstrom": 3.06}, "hydrogens_on_no_anion": 0, "quench_ps": 14.1, "structure_from_learned_potential": {"lattice_angstrom": [[11.424, 0.0, 0.0], [-5.712, 9.894, 0.0], [0.0, 0.0, 26.803]], "sites_fractional": [["W", 0.1325, 0.6167, 0.0481], ["Se", 0.801, 0.2827, 0.9857], ["Se", 0.7987, 0.2843, 0.1103], ["W", 0.3003, 0.9514, 0.0482], ["Se", 0.968, 0.6174, 0.9852], ["Se", 0.9656, 0.6162, 0.1098], ["W", 0.1342, 0.1171, 0.0485], ["Se", 0.8007, 0.7845, 0.9853], ["Se", 0.7974, 0.7805, 0.1084], ["W", 0.2999, 0.4494, 0.0479], ["Se", 0.9674, 0.1172, 0.9866], ["Se", 0.9662, 0.1152, 0.1108], ["W", 0.467, 0.7846, 0.048], ["Se", 0.1303, 0.4467, 0.9875], ["Se", 0.1336, 0.4505, 0.1103], ["W", 0.4664, 0.2834, 0.0467], ["Se", 0.1333, 0.9505, 0.9866], ["Se", 0.1323, 0.9492, 0.1101], ["W", 0.6327, 0.616, 0.0465], ["Se", 0.2984, 0.2829, 0.9854], ["Se", 0.3019, 0.2845, 0.1097], ["W", 0.7995, 0.9501, 0.0479], ["Se", 0.465, 0.6173, 0.9856], ["Se", 0.4676, 0.617, 0.1093], ["W", 0.6332, 0.1175, 0.0479], ["Se", 0.3, 0.7847, 0.9865], ["Se", 0.2999, 0.7839, 0.11], ["W", 0.8004, 0.4502, 0.047], ["Se", 0.4662, 0.1161, 0.9853], ["Se", 0.467, 0.1188, 0.1099], ["W", 0.9663, 0.7826, 0.0476], ["Se", 0.6338, 0.45, 0.9844], ["Se", 0.6331, 0.4497, 0.1081], ["W", 0.9649, 0.2821, 0.0491], ["Se", 0.6337, 0.9508, 0.986], ["Se", 0.6334, 0.9508, 0.11], ["B", 0.9487, 0.0087, 0.5121], ["Hf", 0.289, 0.7891, 0.3947], ["Hf", 0.0481, 0.3577, 0.3934], ["O", 0.9401, 0.8945, 0.4283], ["B", 0.3854, 0.8735, 0.5022], ["Hf", 0.8286, 0.1653, 0.3168], ["Hf", 0.7384, 0.2559, 0.7199], ["O", 0.84, 0.3509, 0.406], ["O", 0.2877, 0.5255, 0.4936], ["O", 0.6205, 0.5725, 0.498], ["O", 0.4546, 0.7246, 0.8341], ["O", 0.8696, 0.8621, 0.2158], ["Hf", 0.09, 0.9088, 0.4758], ["Hf", 0.5915, 0.8807, 0.7892], ["Hf", 0.9149, 0.1361, 0.7922], ["O", 0.9991, 0.0045, 0.3116], ["O", 0.7196, 0.0882, 0.7683], ["O", 0.3409, 0.5227, 0.6664], ["O", 0.1172, 0.8499, 0.6439], ["Hf", 0.7121, 0.59, 0.3777], ["O", 0.3686, 0.3289, 0.4839], ["B", 0.7769, 0.3586, 0.3613], ["O", 0.8779, 0.2899, 0.5531], ["O", 0.3688, 0.1961, 0.3755], ["O", 0.2174, 0.5821, 0.6092], ["O", 0.2483, 0.0391, 0.439], ["O", 0.3209, 0.8513, 0.6446], ["O", 0.4859, 0.3767, 0.7888], ["O", 0.1791, 0.0242, 0.8705], ["O", 0.9261, 0.2742, 0.7306], ["O", 0.7852, 0.4795, 0.348], ["B", 0.0667, 0.6204, 0.4429], ["B", 0.3352, 0.6097, 0.6354], ["O", 0.3012, 0.4504, 0.7773], ["O", 0.0685, 0.1954, 0.7357], ["Hf", 0.2674, 0.2655, 0.7601], ["O", 0.0812, 0.098, 0.5032], ["O", 0.8383, 0.0222, 0.5009], ["O", 0.4247, 0.4928, 0.5734], ["O", 0.5406, 0.2156, 0.5501], ["Hf", 0.535, 0.8995, 0.6565], ["O", 0.1373, 0.8409, 0.536], ["O", 0.9736, 0.2921, 0.835], ["O", 0.8012, 0.6337, 0.4459], ["O", 0.3936, 0.8321, 0.4556], ["Hf", 0.2875, 0.3525, 0.6275], ["Hf", 0.4127, 0.0108, 0.745], ["O", 0.3504, 0.464, 0.871], ["O", 0.1573, 0.808, 0.8626], ["O", 0.8911, 0.6883, 0.7685], ["O", 0.9607, 0.8333, 0.8672], ["Hf", 0.4007, 0.3619, 0.4083], ["Hf", 0.7422, 0.7763, 0.4782], ["O", 0.4525, 0.7216, 0.6178], ["O", 0.6331, 0.3218, 0.6653], ["O", 0.5667, 0.0851, 0.6889], ["O", 0.3929, 0.7398, 0.3506], ["O", 0.1438, 0.3259, 0.5706], ["O", 0.994, 0.3464, 0.3237], ["B", 0.2462, 0.9103, 0.6693], ["O", 0.715, 0.2479, 0.3316], ["O", 0.9208, 0.1411, 0.3808], ["O", 0.4273, 0.0056, 0.5125], ["Hf", 0.5267, 0.3978, 0.545], ["O", 0.4743, 0.8561, 0.728], ["O", 0.8122, 0.4544, 0.7395], ["O", 0.9152, 0.8751, 0.5225], ["O", 0.0065, 0.3145, 0.4681], ["O", 0.871, 0.6423, 0.6862], ["O", 0.5766, 0.7152, 0.2678], ["O", 0.684, 0.7765, 0.4064], ["O", 0.5755, 0.221, 0.7685], ["O", 0.6714, 0.6254, 0.8552], ["O", 0.8577, 0.3406, 0.6503], ["O", 0.7808, 0.7391, 0.3255], ["Hf", 0.277, 0.7409, 0.8385], ["Hf", 0.8435, 0.3547, 0.4824], ["O", 0.3507, 0.1429, 0.7797], ["O", 0.5949, 0.0407, 0.598], ["O", 0.8587, 0.0448, 0.6059], ["O", 0.2144, 0.3471, 0.4108], ["B", 0.5455, 0.1238, 0.5181], ["O", 0.5991, 0.4307, 0.4261], ["Hf", 0.9822, 0.0448, 0.2428], ["Hf", 0.8041, 0.4877, 0.6361], ["Hf", 0.0228, 0.3978, 0.6056], ["O", 0.0838, 0.3178, 0.6617], ["Hf", 0.4839, 0.5574, 0.8187], ["O", 0.3345, 0.7797, 0.5405], ["O", 0.5993, 0.7916, 0.5164], ["B", 0.0285, 0.268, 0.7068], ["O", 0.9893, 0.5642, 0.5985], ["B", 0.6887, 0.5124, 0.4683], ["O", 0.2227, 0.5889, 0.8922], ["O", 0.1684, 0.5825, 0.8], ["Hf", 0.4219, 0.6527, 0.5397], ["O", 0.1352, 0.2043, 0.8243], ["Hf", 0.7351, 0.7008, 0.2508], ["O", 0.6664, 0.1483, 0.4976], ["O", 0.109, 0.7567, 0.4354], ["O", 0.9911, 0.5474, 0.4814], ["Hf", 0.7608, 0.0874, 0.5551], ["Hf", 0.0001, 0.8475, 0.7089], ["Hf", 0.1722, 0.4303, 0.8367], ["Hf", 0.4979, 0.1662, 0.627], ["O", 0.882, 0.6182, 0.2588], ["O", 0.6349, 0.524, 0.2176], ["Hf", 0.1829, 0.325, 0.4952], ["O", 0.7105, 0.9489, 0.3337], ["B", 0.3117, 0.0661, 0.3935], ["O", 0.873, 0.1314, 0.2493], ["O", 0.9225, 0.923, 0.6629], ["Hf", 0.5639, 0.7463, 0.3388], ["Hf", 0.8737, 0.9468, 0.3689], ["Hf", 0.1673, 0.7484, 0.59], ["O", 0.7126, 0.9182, 0.6709], ["O", 0.9626, 0.9406, 0.7653], ["O", 0.5147, 0.5389, 0.362], ["O", 0.7834, 0.9535, 0.8278], ["O", 0.6852, 0.4999, 0.5897], ["O", 0.712, 0.4223, 0.4976], ["O", 0.3363, 0.056, 0.6701], ["O", 0.4252, 0.9293, 0.8097], ["O", 0.1638, 0.1487, 0.2137], ["B", 0.8525, 0.5849, 0.7352], ["Hf", 0.8278, 0.8022, 0.8134], ["B", 0.8335, 0.961, 0.6469], ["O", 0.317, 0.9629, 0.369], ["O", 0.2083, 0.8828, 0.725], ["O", 0.4017, 0.2713, 0.6021], ["B", 0.0961, 0.8833, 0.8669], ["O", 0.1246, 0.5753, 0.4065], ["O", 0.6364, 0.7301, 0.7763], ["O", 0.3008, 0.2729, 0.6903], ["B", 0.4832, 0.2574, 0.7815], ["H", 0.2518, 0.1703, 0.225], ["H", 0.5394, 0.4818, 0.2117], ["H", 0.9747, 0.6824, 0.2665], ["H", 0.8515, 0.5498, 0.2855], ["H", 0.2718, 0.0494, 0.8646], ["H", 0.2977, 0.5865, 0.9081], ["H", 0.1497, 0.1478, 0.8485], ["H", 0.6884, 0.5896, 0.8851]]}, "structure_after_r2scan": {"lattice_angstrom": [[11.424, 0.0, 0.0], [-5.712, 9.894, 0.0], [0.0, 0.0, 26.803]], "sites_fractional": [["W", 0.1455, 0.5665, 0.0493], ["Se", 0.8121, 0.2327, 0.9866], ["Se", 0.8118, 0.2336, 0.1115], ["W", 0.3124, 0.9011, 0.0502], ["Se", 0.9798, 0.5671, 0.9866], ["Se", 0.9785, 0.5657, 0.1115], ["W", 0.1457, 0.067, 0.0496], ["Se", 0.8125, 0.7329, 0.9867], ["Se", 0.8109, 0.7315, 0.111], ["W", 0.3122, 0.3996, 0.0491], ["Se", 0.9791, 0.0663, 0.9869], ["Se", 0.9776, 0.0662, 0.1114], ["W", 0.4799, 0.734, 0.0496], ["Se", 0.1446, 0.3985, 0.9873], ["Se", 0.1455, 0.3996, 0.1116], ["W", 0.4794, 0.2335, 0.0486], ["Se", 0.1455, 0.8999, 0.9879], ["Se", 0.1445, 0.8998, 0.1123], ["W", 0.6452, 0.5659, 0.0488], ["Se", 0.3115, 0.2329, 0.9866], ["Se", 0.3141, 0.2341, 0.1112], ["W", 0.8118, 0.8993, 0.0491], ["Se", 0.4786, 0.5672, 0.9868], ["Se", 0.4789, 0.5661, 0.1114], ["W", 0.6458, 0.0664, 0.0492], ["Se", 0.3137, 0.7364, 0.9882], ["Se", 0.3123, 0.7332, 0.1119], ["W", 0.8125, 0.3999, 0.0487], ["Se", 0.4784, 0.0657, 0.9869], ["Se", 0.4801, 0.0682, 0.1117], ["W", 0.9786, 0.7325, 0.0494], ["Se", 0.646, 0.4, 0.9862], ["Se", 0.6459, 0.3998, 0.111], ["W", 0.9781, 0.2329, 0.0493], ["Se", 0.6456, 0.8996, 0.9868], ["Se", 0.6464, 0.9003, 0.1119], ["B", 0.9636, 0.039, 0.5085], ["Hf", 0.2919, 0.8069, 0.3954], ["Hf", 0.0487, 0.3767, 0.394], ["O", 0.9477, 0.9154, 0.427], ["B", 0.3823, 0.8791, 0.5044], ["Hf", 0.8263, 0.1886, 0.318], ["Hf", 0.7274, 0.2569, 0.7169], ["O", 0.8371, 0.367, 0.4086], ["O", 0.3054, 0.5527, 0.4937], ["O", 0.619, 0.6098, 0.5052], ["O", 0.4449, 0.7268, 0.835], ["O", 0.8657, 0.8806, 0.2162], ["Hf", 0.0953, 0.9235, 0.4757], ["Hf", 0.5807, 0.8822, 0.7889], ["Hf", 0.9037, 0.1325, 0.7889], ["O", 0.9965, 0.0247, 0.3104], ["O", 0.708, 0.0868, 0.7659], ["O", 0.3295, 0.5248, 0.6655], ["O", 0.1087, 0.8525, 0.6413], ["Hf", 0.7179, 0.6219, 0.3827], ["O", 0.3719, 0.3506, 0.4838], ["B", 0.7752, 0.3801, 0.3647], ["O", 0.8638, 0.2874, 0.5507], ["O", 0.3781, 0.2186, 0.3799], ["O", 0.2008, 0.5855, 0.612], ["O", 0.2595, 0.057, 0.4427], ["O", 0.313, 0.8546, 0.6439], ["O", 0.4811, 0.3811, 0.7885], ["O", 0.1723, 0.0301, 0.8761], ["O", 0.9112, 0.2663, 0.7263], ["O", 0.7843, 0.5035, 0.3544], ["B", 0.0655, 0.6381, 0.4421], ["B", 0.321, 0.611, 0.6345], ["O", 0.2971, 0.4566, 0.7761], ["O", 0.067, 0.2064, 0.7354], ["Hf", 0.2636, 0.272, 0.7593], ["O", 0.0948, 0.1292, 0.5005], ["O", 0.8506, 0.044, 0.4929], ["O", 0.4187, 0.5014, 0.5746], ["O", 0.5363, 0.228, 0.5472], ["Hf", 0.5271, 0.9032, 0.6541], ["O", 0.1381, 0.8449, 0.5339], ["O", 0.9641, 0.2899, 0.8308], ["O", 0.8042, 0.6657, 0.453], ["O", 0.3928, 0.8435, 0.4568], ["Hf", 0.2783, 0.3562, 0.6272], ["Hf", 0.4041, 0.0128, 0.7436], ["O", 0.3382, 0.4634, 0.8698], ["O", 0.1534, 0.8156, 0.8619], ["O", 0.8833, 0.6957, 0.7662], ["O", 0.957, 0.8415, 0.8629], ["Hf", 0.4042, 0.3864, 0.4092], ["Hf", 0.7541, 0.8138, 0.4804], ["O", 0.4407, 0.722, 0.6167], ["O", 0.6222, 0.3223, 0.6639], ["O", 0.5569, 0.0871, 0.687], ["O", 0.3955, 0.7588, 0.3514], ["O", 0.1402, 0.3409, 0.5687], ["O", 0.9906, 0.3697, 0.3249], ["B", 0.2382, 0.916, 0.6666], ["O", 0.714, 0.2733, 0.3332], ["O", 0.9249, 0.1653, 0.3812], ["O", 0.4229, 0.0109, 0.5158], ["Hf", 0.5234, 0.4108, 0.5458], ["O", 0.4713, 0.8601, 0.7257], ["O", 0.8076, 0.4677, 0.7296], ["O", 0.9315, 0.9071, 0.5226], ["O", 0.0127, 0.3438, 0.4693], ["O", 0.8629, 0.6618, 0.6825], ["O", 0.5805, 0.7374, 0.2691], ["O", 0.6873, 0.8018, 0.4098], ["O", 0.572, 0.2276, 0.7672], ["O", 0.6647, 0.6314, 0.8548], ["O", 0.8454, 0.3406, 0.6488], ["O", 0.7794, 0.7631, 0.3279], ["Hf", 0.2661, 0.7394, 0.839], ["Hf", 0.8412, 0.3729, 0.485], ["O", 0.3463, 0.1478, 0.7771], ["O", 0.5872, 0.0475, 0.5963], ["O", 0.8556, 0.0573, 0.5988], ["O", 0.2188, 0.3713, 0.4104], ["B", 0.5391, 0.1334, 0.5162], ["O", 0.6007, 0.4696, 0.4323], ["Hf", 0.9776, 0.0657, 0.2417], ["Hf", 0.7957, 0.4934, 0.6382], ["Hf", 0.0065, 0.3959, 0.6037], ["O", 0.0728, 0.3151, 0.6587], ["Hf", 0.4746, 0.5606, 0.8194], ["O", 0.3362, 0.7834, 0.5417], ["O", 0.6228, 0.8488, 0.5253], ["B", 0.0197, 0.2681, 0.7042], ["O", 0.9752, 0.5647, 0.597], ["B", 0.6907, 0.5453, 0.474], ["O", 0.2028, 0.58, 0.8906], ["O", 0.161, 0.586, 0.7982], ["Hf", 0.444, 0.6703, 0.5399], ["O", 0.131, 0.2046, 0.8226], ["Hf", 0.737, 0.7199, 0.2516], ["O", 0.6575, 0.1585, 0.4936], ["O", 0.1071, 0.774, 0.4332], ["O", 0.9881, 0.5669, 0.4807], ["Hf", 0.7378, 0.0715, 0.5479], ["Hf", 0.9935, 0.8619, 0.7052], ["Hf", 0.161, 0.4298, 0.8342], ["Hf", 0.4899, 0.1704, 0.6238], ["O", 0.8813, 0.6368, 0.2643], ["O", 0.6384, 0.5497, 0.2148], ["Hf", 0.1883, 0.3509, 0.4951], ["O", 0.7118, 0.9721, 0.3366], ["B", 0.3226, 0.0873, 0.397], ["O", 0.8683, 0.1509, 0.2511], ["O", 0.9276, 0.9477, 0.6584], ["Hf", 0.5681, 0.7684, 0.3396], ["Hf", 0.8778, 0.9716, 0.369], ["Hf", 0.1601, 0.7487, 0.5892], ["O", 0.7068, 0.9213, 0.6617], ["O", 0.9454, 0.9481, 0.7619], ["O", 0.5209, 0.5644, 0.3632], ["O", 0.7718, 0.9547, 0.8271], ["O", 0.6753, 0.508, 0.5934], ["O", 0.7125, 0.4507, 0.501], ["O", 0.3268, 0.0605, 0.6653], ["O", 0.4134, 0.9277, 0.8071], ["O", 0.159, 0.1803, 0.2157], ["B", 0.8462, 0.5993, 0.7306], ["Hf", 0.8174, 0.8052, 0.8121], ["B", 0.8322, 0.9745, 0.6399], ["O", 0.3276, 0.9854, 0.3714], ["O", 0.2004, 0.8931, 0.7226], ["O", 0.3961, 0.279, 0.6002], ["B", 0.0919, 0.8907, 0.8671], ["O", 0.1254, 0.5933, 0.4068], ["O", 0.6251, 0.7324, 0.7752], ["O", 0.2942, 0.2757, 0.6893], ["B", 0.4783, 0.2625, 0.7798], ["H", 0.2494, 0.197, 0.2189], ["H", 0.5443, 0.5075, 0.2065], ["H", 0.9778, 0.6962, 0.2659], ["H", 0.8565, 0.5733, 0.2925], ["H", 0.2666, 0.0563, 0.8774], ["H", 0.2739, 0.5752, 0.9087], ["H", 0.1468, 0.152, 0.8481], ["H", 0.6876, 0.5977, 0.884]]}, "definitions": "The barrier for holes is the channel's valence edge less the insulator's, and that for electrons is the insulator's conduction edge less the channel's. By our own rule, the glass's valence edge passes over one filled level for every 20 anions, which in oxides usually puts it 0.2 to 0.7 eV under the highest, and with nitrogen can put it further. Its conduction edge passes over up to as many empty levels that are spread over fewer than ten atoms.", "run_times": ["r²SCAN and HSE06 on the channel in our DFT code, 2 runs (3 to 12 atoms): 24 to 45 s each on 16 vCPUs (AMD EPYC, Intel Xeon).", "melt, quench and vibrations of the glass with PET-MAD, 6 runs (114 atoms): 2,538 to 2,713 s each on 4 vCPUs (AMD EPYC).", "r²SCAN relaxation of the glass in our DFT code, 6 runs (114 atoms): 170 to 969 s each on 16 vCPUs (AMD EPYC, Intel Xeon).", "levels of the glass in our DFT code, once with HSE06 and twice with dielectric-dependent PBE0, 6 runs (114 atoms): 505 to 909 s each on 16 vCPUs (AMD EPYC, Intel Xeon).", "melt and quench of the film with PET-MAD, 16 runs (143 atoms): 2,099 to 2,759 s each on 4 vCPUs (AMD EPYC).", "relaxation of the sheet on the film with PET-MAD and D3, 16 runs (179 atoms): 391 to 828 s each on 4 vCPUs (AMD EPYC, Intel Xeon).", "r²SCAN+rVV10 relaxation of the stack in our DFT code, 16 runs (179 atoms): 109 to 521 s each on 16 vCPUs (AMD EPYC, Intel Xeon)."]}